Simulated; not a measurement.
{"series": "β-Hydride elimination from X in V(NtBu)X3, in the gas", "what_changes": "the ligand X", "about": "These values are gathered from the members' own records, and the series may have further members that aren't given here. A pair of members is compared in the methods that have both. The methods disagree on it if two put it in opposite orders, each by more than any stated margin, and it's otherwise too close to tell if one is within that margin. Signs are counted likewise. A percentage is null where the mean size is within the margin. Agreement between methods doesn't show that they're right.", "quantities": [{"quantity": "the reaction's enthalpy at 298 K, in kJ/mol", "methods_and_checks": ["Single points, in Gaussian bases, on PBE0-D3(BJ) structures, with shared vibrational and spin–orbit terms. CCSD(T) is in a triple-zeta basis, with MP2's correction to quadruple zeta. A member may never have been made. The check that follows covers only the members that are marked as within it. On 16 measured enthalpies of reductive elimination (of H2, CH4, SiH4 or a halogen, mostly from groups 13 and 14), ωB97M-V is off by a mean of 11 kJ/mol (3.7%), and passes the marks that were set beforehand."], "members": [{"member": "V(NtBu)Et3 (X = Et)", "ωB97M-V": 124.3, "PBE0-D3(BJ)": 136.5, "r²SCAN-D4": 134.1, "ωB97M(2)": 113.3, "CCSD(T)": 111.2}, {"member": "V(NtBu)(NMe2)3 (X = NMe2, dimethylamido)", "ωB97M-V": 166.2, "PBE0-D3(BJ)": 184.7, "r²SCAN-D4": 186.7, "ωB97M(2)": 178.5, "CCSD(T)": 177.3}, {"member": "V(NtBu)(OiPr)3 (X = OiPr, isopropoxo)", "ωB97M-V": 161.3, "PBE0-D3(BJ)": 175.5, "r²SCAN-D4": 183.8, "ωB97M(2)": 177.1}], "agreement": {"margin": 4.0, "all methods": {"on_each_member's_sign": {"agree": 3, "disagree": 0}, "on_each_pair's_order": {"agree": 2, "disagree": 0, "too_close_to_tell": 1}}, "PBE0-D3(BJ) against ωB97M-V": {"on_each_member's_sign": {"agree": 3, "disagree": 0}, "on_each_pair's_order": {"agree": 3, "disagree": 0}, "mean_difference": 15.0, "mean_absolute_difference_as_percent_of_the_mean_size": 9.9, "mean_absolute_difference_in_changes_between_members_as_percent_of_their_mean_size": 15.0}, "r²SCAN-D4 against ωB97M-V": {"on_each_member's_sign": {"agree": 3, "disagree": 0}, "on_each_pair's_order": {"agree": 2, "disagree": 0, "too_close_to_tell": 1}, "mean_difference": 17.6, "mean_absolute_difference_as_percent_of_the_mean_size": 11.7, "mean_absolute_difference_in_changes_between_members_as_percent_of_their_mean_size": 30.3}, "ωB97M(2) against ωB97M-V": {"on_each_member's_sign": {"agree": 3, "disagree": 0}, "on_each_pair's_order": {"agree": 2, "disagree": 0, "too_close_to_tell": 1}, "mean_difference": 5.7, "mean_absolute_difference_as_percent_of_the_mean_size": 8.7, "mean_absolute_difference_in_changes_between_members_as_percent_of_their_mean_size": 64.0}, "CCSD(T) against ωB97M-V": {"on_each_member's_sign": {"agree": 2, "disagree": 0}, "on_each_pair's_order": {"agree": 1, "disagree": 0}, "mean_difference": -1.0, "mean_absolute_difference_as_percent_of_the_mean_size": 8.3, "mean_absolute_difference_in_changes_between_members_as_percent_of_their_mean_size": 57.8}}}, {"quantity": "the saddle point's enthalpy over the separate reactants at 298 K, in kJ/mol", "methods_and_checks": ["Single points, in Gaussian bases, on PBE0-D3(BJ) structures, with shared vibrational and spin–orbit terms. CCSD(T) is in a triple-zeta basis, with MP2's correction to quadruple zeta. A member may never have been made. The check that follows covers only the members that are marked as within it. A check on 9 measured activation energies (of β-hydride elimination from alkyls of B, Al and Ga, and of the decay of SiH4, Si2H6 and GeH4) missed its marks, as only 5 gave a saddle in PBE0. With ωB97M-V added for such saddles, 9 of the same cases give one, and ωB97M-V is off by a mean of 10 kJ/mol (6.3%), and most on Si2H6, whose saddle lies under its products. Its changes between like molecules are 83% off, and too few are clear for a verdict."], "members": [{"member": "V(NtBu)(NMe2)3 (X = NMe2, dimethylamido)", "ωB97M-V": 188.3, "PBE0-D3(BJ)": 195.3, "r²SCAN-D4": 187.8, "ωB97M(2)": 180.0, "CCSD(T)": 185.1}, {"member": "V(NtBu)(OiPr)3 (X = OiPr, isopropoxo)", "ωB97M-V": 176.8, "PBE0-D3(BJ)": 184.6, "r²SCAN-D4": 179.3, "ωB97M(2)": 172.9}], "agreement": {"margin": 4.0, "all methods": {"on_each_member's_sign": {"agree": 2, "disagree": 0}, "on_each_pair's_order": {"agree": 1, "disagree": 0}}, "PBE0-D3(BJ) against ωB97M-V": {"on_each_member's_sign": {"agree": 2, "disagree": 0}, "on_each_pair's_order": {"agree": 1, "disagree": 0}, "mean_difference": 7.4, "mean_absolute_difference_as_percent_of_the_mean_size": 4.1, "mean_absolute_difference_in_changes_between_members_as_percent_of_their_mean_size": 7.0}, "r²SCAN-D4 against ωB97M-V": {"on_each_member's_sign": {"agree": 2, "disagree": 0}, "on_each_pair's_order": {"agree": 1, "disagree": 0}, "mean_difference": 1.0, "mean_absolute_difference_as_percent_of_the_mean_size": 0.8, "mean_absolute_difference_in_changes_between_members_as_percent_of_their_mean_size": 26.1}, "ωB97M(2) against ωB97M-V": {"on_each_member's_sign": {"agree": 2, "disagree": 0}, "on_each_pair's_order": {"agree": 1, "disagree": 0}, "mean_difference": -6.1, "mean_absolute_difference_as_percent_of_the_mean_size": 3.3, "mean_absolute_difference_in_changes_between_members_as_percent_of_their_mean_size": 38.3}}}]}